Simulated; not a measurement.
{"formula": "Co2Ir3", "space_group": "R-3m", "property": "relaxed structure and formation energy", "method": {"name": "r²SCAN", "program": "dft", "known_error": "On magnetic metals in our tests, it missed measured formation enthalpies by 0.08 eV per atom and volumes by 2% on average. Its competing phases and elements may have used one too. Put on one zero, their energies agreed within 0.13 meV per atom in nine of ten, but about one magnetic run in fifty ended in another state."}, "notes": ["A learned potential took the relaxation's first steps, and DFT finished it. No distortion of lower symmetry was looked for, except any that an order of spins or orbitals brings, so the crystal may be unstable against one.", "The values with spin–orbit coupling rest on a further run, with no atom moved and the spins started along c. All the others leave it out.", "The hull is built from a list of measured and predicted phases of these elements, in the same method. Most of those were relaxed by a learned potential and then loosely by DFT, which in a few left the potential's cell as it was.", "In our tests the cohesive energies of 22 transition metals missed by 0.4 eV per atom on average, and a compound carries its elements' errors in proportion.", "The states at the Fermi level are averaged over about 0.1 eV.", "A label such as Ir1 counts that element's sites, in the structure's order.", "The formation energy is relative to ferromagnetic fcc Co (lower in r²SCAN than its usual form) and fcc Ir.", "Our list of phases has no other structure of this formula, so none was compared.", "r²SCAN puts the magnetic metals Cr, Fe and Co too low in energy beside many of their compounds, so one that has been made can seem unstable, most of all where that element is among its competing phases. In our tests, the formation energies of CoSb, Co₂P, Zr₂Co, HfCo₂, FeGe, FeSi and Cr₃Si lay about 0.1 to 0.2 eV per atom above measured ones, but those of Pt's alloys with Cr or Fe (CrPt₃, FePt, FePt₃ and Fe₃Pt) lay about as far below.", "r²SCAN can give a metal moments that are too large, or that the real one lacks, and can choose the wrong order."], "values": {"formation_energy_eV_per_atom": 0.039, "energy_above_hull_meV_per_atom": 39, "cohesive_energy_eV_per_atom": 6.13, "band_gap_eV": 0.0, "states_at_fermi_level_per_eV_per_atom": 0.99, "unenhanced_sommerfeld_coefficient_mJ_per_K2_per_mol_of_atoms": 2.34, "density_g_per_cm3": 17.63, "volume_Å3_per_atom": 13.09, "magnetic_order": "antiferromagnetic", "kind_of_order_is_decided_in_this_method": true, "net_moment_μB_per_formula_unit": 0.0, "formation_energy_with_spin_orbit_eV_per_atom": 0.032, "band_gap_with_spin_orbit_eV": 0.0, "states_at_fermi_level_with_spin_orbit_per_eV_per_atom": 1.02, "dimensions_of_bonding": 3, "is_polar": false, "nearest_neighbours_Å": {"Co–Ir": 2.58}, "neighbours": {"Co": "6 Ir (3 at 2.58 and 3 at 2.60 Å) and 6 Co at 2.67 Å [cuboctahedron]", "Ir1": "6 Co at 2.60 Å and 6 Ir at 2.67 Å [cuboctahedron]", "Ir2": "3 Co at 2.58 Å and 9 Ir (6 at 2.67 and 3 at 2.77 Å) [cuboctahedron]"}, "lowest_mixture_of_other_formulas": [{"formula": "Ir", "share_of_atoms": 0.6}, {"formula": "Co", "share_of_atoms": 0.4}], "energy_above_that_mixture_meV_per_atom": 39}, "structure": {"cell": {"a": 2.668, "c": 31.848}, "sites": [["Co", "6c", 0, 0, 0.3991], ["Ir", "3a", 0, 0, 0], ["Ir", "6c", 0, 0, 0.2027]], "relaxed_in": "r²SCAN", "before_relaxation": {"source": "a calculated one from the Alexandria database", "space_group": "R-3m", "cell": {"a": 2.697, "c": 31.815}, "sites": [["Co", "6c", 0, 0, 0.3992], ["Ir", "3a", 0, 0, 0], ["Ir", "6c", 0, 0, 0.2023]]}}, "run_times": {"relaxation_and_ground_state": ["The learned potential PET-OMat, first guess at the structure, which DFT may not use (5 atoms): 7 s on 4 vCPUs (AMD EPYC).", "r²SCAN single point, 14 runs: from 5 s (5 atoms, 169 k-points, spin-polarised) to 49 s (10 atoms, 484 k-points, spin-polarised, light settings) on 4 vCPUs, summing to 4.6 min.", "r²SCAN single point, 2 runs (spin-polarised, light settings): 10 s (10 atoms, 512 k-points) and 52 s (20 atoms, 400 k-points) on 16 vCPUs (AMD EPYC).", "r²SCAN single point, 2 runs (spin-polarised, light settings): 3 s (10 atoms, 484 k-points) and 5 s (20 atoms, 256 k-points) on one H100 GPU.", "r²SCAN relaxation, 4 runs (spin-polarised): from 18 s (5 atoms, 675 k-points, 6 steps) to 2.5 min (10 atoms, 360 k-points, 7 steps) on 4 vCPUs, summing to 4.1 min.", "r²SCAN relaxation, 2 runs (5 atoms, spin-polarised): 13 s (675 k-points, 6 steps) and 25 s (1,568 k-points, 5 steps) on 16 vCPUs (Intel Xeon).", "r²SCAN single point (5 atoms, 675 k-points, spin-polarised, light settings): 8 s on 4 vCPUs (AMD EPYC 9R45).", "r²SCAN single point with band energies (5 atoms, 1,568 k-points, bands at 315 k-points, spin-polarised): 13 s on 16 vCPUs (AMD EPYC).", "r²SCAN single point with density of states (5 atoms, 289 k-points, 2,312-point k-mesh for the density of states, spin-polarised): 31 s on 4 vCPUs (Intel Xeon).", "r²SCAN+SOC single point with density of states (5 atoms, 289 k-points, 2,312-point k-mesh for the density of states): 4.6 min on 4 vCPUs (Intel Xeon 6975P-C).", "Together these used 86 vCPU-minutes and 8 s of an H100."]}}